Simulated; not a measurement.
{"formula": "Mn9Au31", "space_group": "P4/m", "property": "altermagnetism and spin splitting", "method": {"name": "r²SCAN", "program": "dft", "known_error": "Its classing of a given order agreed with a second analysis for all 137 antiferromagnets in our tests, so it is as sure as the calculated order and structure."}, "notes": ["The values leave out spin–orbit coupling.", "The remaining notes are on the crystal's structure and ground state.", "r²SCAN can give a metal moments that are too large, or that the real one lacks, and can choose the wrong order."], "caution": "The crystal's structure or ground state is in some doubt; see the notes after the results.", "values": {"is_altermagnet": false, "largest_spin_moment_within_a_sphere_μB": 4.32}, "structure": {"cell": {"a": 12.986, "c": 4.034}, "sites": [["Mn", "1a", 0, 0, 0], ["Mn", "4j", 0.2975, 0.3981, 0], ["Mn", "4k", 0.0502, 0.6517, 0.5], ["Au", "1c", 0.5, 0.5, 0], ["Au", "2e", 0, 0.5, 0], ["Au", "4j", 0.0986, 0.3027, 0], ["Au", "4j", 0.0987, 0.7989, 0], ["Au", "4j", 0.1994, 0.5997, 0], ["Au", "4k", 0.048, 0.1491, 0.5], ["Au", "4k", 0.1503, 0.4506, 0.5], ["Au", "4k", 0.2532, 0.2518, 0.5], ["Au", "4k", 0.3509, 0.5479, 0.5]], "relaxed_in": "r²SCAN", "starting_structure": "a measured one from the Crystallography Open Database"}, "ground_state": {"method": "r²SCAN", "program": "dft", "energy_above_hull_meV_per_atom": 6, "magnetic_order": "antiferromagnetic"}, "notes_on_the_results": {"notes": ["In the calculated order, spins are parallel out to 4.03 Å, and opposed in all of the Mn3–Mn3 pairs at 4.15 Å and in all of the Mn2–Mn2 pairs at 4.16 Å. An element's sites are numbered as they come in the structure. The real crystal's pattern can be another.", "It isn't an altermagnet, since a translation takes one spin's atoms to the other's, which makes the two spins' bands the same at every k-point. None of the orders that were searched is one.", "The remaining notes are on the crystal's structure and ground state.", "Its volume ends 7% larger than in the measured structure from which it began, which is beyond the usual error."]}}